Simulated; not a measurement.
{"formula": "Zn3MnSe4", "space_group": "P-43m", "property": "magnetic ground state among collinear orders", "method": {"name": "r²SCAN", "program": "dft", "known_error": "On insulators without a U in our tests, it told rightly whether a magnet has a net moment or is an antiferromagnet in 124 of 135, missed measured ordered moments by 0.4 μB on average, and gave an order to 9 of 22 that really have none. Its competing phases and elements may have used any of our builds. Put on one zero, their energies agreed within 0.13 meV per atom in nine of ten, but about one magnetic run in fifty ended in another state."}, "notes": ["The moments are spins alone, and a site's is that within a sphere whose radius is about 0.4 of its atom's shortest bond."], "caution": "Some of these results are doubtful; see the notes after them.", "values": {"magnetic_order": "antiferromagnetic", "kind_of_order_is_decided_in_this_method": true, "net_moment_μB_per_formula_unit": 0.0, "site_moments_μB": {"Mn": [4.28, -4.28]}, "list_of_orders": [{"order": "the ground state's order (spins opposed in 2/3 of the Mn–Mn pairs at 5.72 Å)", "energy_meV_per_magnetic_atom": -10.5}, {"order": "spins opposed in 1/3 of the Mn–Mn pairs at 5.72 Å", "energy_meV_per_magnetic_atom": -10.0}, {"order": "spins opposed in all of the Mn–Mn pairs at 5.72 Å", "energy_meV_per_magnetic_atom": -1.7}, {"order": "parallel spins", "energy_meV_per_magnetic_atom": 0}]}, "structure": {"cell": {"a": 5.719}, "sites": [["Zn", "3c", 0, 0.5, 0.5], ["Mn", "1a", 0, 0, 0], ["Se", "4e", 0.2545, 0.2545, 0.2545]], "relaxed_in": "r²SCAN", "starting_structure": "a calculated one, made by putting other elements into a structure from the Materials Project or the Crystallography Open Database and relaxing it with the learned potential PET-OMat"}, "ground_state": {"method": "r²SCAN", "program": "dft", "energy_above_hull_meV_per_atom": 13}, "notes_on_the_results": {"notes": ["By their coarse meshes of k-points, the list's energies can be several meV off.", "Spins are opposed in 2/3 of the Mn–Mn pairs at 5.72 Å and in 2/3 at 8.09 Å. The spins form alternating (110) layers, 4.0 Å apart.", "This is the lowest state found from four collinear starts. The list's distances and energies, per Mn, are from rougher runs with fewer k-points, on the structure relaxed from parallel spins. With the full k-points, and relaxed only where that promised a gain, this state lies 10.2 meV per Mn below parallel spins. Relaxing this order promised next to no gain, so its structure is the one to which the parallel start relaxed.", "Without a U, the gap in r²SCAN of a compound with moments on an open d shell can be several times too narrow."]}}